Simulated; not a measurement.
{"material": "amorphous Lu₀.₈B₀.₂O₁.₅ on GaN", "family": "amorphous insulators on GaN and silicon carbide", "design": {"channel": "GaN", "host": "Lu", "guest": "B", "share": 0.2, "nitrogen": 0}, "what": "one cell of amorphous Lu₀.₈B₀.₂O₁.₅", "formula": "Lu32B8O60", "method": "Quenched from the melt with the learned potential PET-MAD, which also gave the vibrations, and relaxed with its cell in r²SCAN (our DFT code). The gap with vibrations is from one snapshot, so its difference from the gap at rest is noisy. A gap is at Γ. It passes over one filled level for every 20 anions, and up to as many empty ones that are spread over fewer than ten atoms. The optical permittivity is from r²SCAN in VASP.", "check_against_measurements": {"summary": "Barriers for holes were compared with 18 photoemission values from three groups, mostly of simple oxides on GaN. A change of insulator within one group's values was 0.63 eV off, against 1.03 eV for predicting no change, but among the metal oxides alone it was hardly better than predicting no change. Barriers for electrons failed the same check (1.6 eV off, no better than no change), and oxynitrides, the interface's own dipole and the other properties are unchecked.", "properties": {"barrier for holes": {"bar": "missed, with an error in a change of 0.63 eV, where 0.5 was allowed and predicting no change gives 1.03", "least_change_taken_as_resolved": "0.65 eV"}}, "failed": {"barrier for electrons": "an error in a change of 1.63 eV, against a bar of 0.50 and 1.60 for predicting no change"}}, "known_limit": "Against 12 measured cases on GaN and SiC, ten of this method's conduction edges were within about 0.8 eV, as often high as low. MgO's was about 3 eV too low, and that of an oxide of Al and Ti 1.5 eV too high. So a change in the barrier for electrons between insulators was no better than predicting none.", "caveats": ["By our own rule, a cell is partly crystallised if its cations' strongest Bragg peak is over half a perfect crystal's. Glassy ones have 0.15 to 0.4 of it, and some lie between.", "The hybrid's gaps of these glasses can miss those of real films by about 2 eV either way. Silica's is 9.9 eV against a measured 8.9 (Afanas'ev and Stesmans, 2000), and MgO's barriers on GaN are 2.3 eV for holes and 0.1 for electrons, against a measured 1.2 and 2.8 (Supardan and colleagues, 2019)."], "quench_ps": 14.1, "partly_crystallised": false, "density_g_cm3": 8.416, "optical_permittivity_zz": 3.51, "gap_ev": {"r2scan": 4.308, "hse06": 5.454, "dielectric_dependent_pbe0": 6.523, "dielectric_dependent_pbe0_with_vibrations": 6.248}, "cations": {"B": {"anions_around": 3.375, "median_bond_angstrom": 1.412}, "Lu": {"anions_around": 6.406, "median_bond_angstrom": 2.244}}, "largest_force_left_ev_angstrom": 0.032, "structure_from_learned_potential": {"lattice_angstrom": [[10.953, 0.0, 0.0], [0.0, 10.953, 0.0], [0.0, 0.0, 10.953]], "sites_fractional": [["Lu", 0.741, 0.7554, 0.4598], ["Lu", 0.0639, 0.9254, 0.9452], ["O", 0.2418, 0.5586, 0.1402], ["B", 0.9003, 0.1196, 0.0456], ["B", 0.3982, 0.5047, 0.7935], ["O", 0.4478, 0.8037, 0.8671], ["Lu", 0.879, 0.4935, 0.3335], ["B", 0.4775, 0.7045, 0.3035], ["O", 0.568, 0.0589, 0.7963], ["O", 0.813, 0.1467, 0.9615], ["Lu", 0.4386, 0.9965, 0.9275], ["O", 0.1042, 0.0927, 0.2722], ["Lu", 0.1073, 0.51, 0.7394], ["Lu", 0.6634, 0.4414, 0.9306], ["O", 0.4434, 0.5883, 0.3324], ["O", 0.9135, 0.6106, 0.035], ["O", 0.3276, 0.0457, 0.7385], ["Lu", 0.5619, 0.7173, 0.7102], ["O", 0.1302, 0.7403, 0.9336], ["O", 0.2296, 0.2646, 0.4495], ["Lu", 0.2585, 0.7691, 0.7911], ["Lu", 0.3295, 0.5818, 0.5325], ["Lu", 0.9647, 0.9642, 0.6458], ["O", 0.7246, 0.6139, 0.3015], ["O", 0.7036, 0.4014, 0.4698], ["O", 0.9343, 0.592, 0.7674], ["O", 0.406, 0.7581, 0.5852], ["O", 0.4013, 0.4013, 0.4646], ["Lu", 0.0438, 0.2327, 0.5409], ["O", 0.9521, 0.3158, 0.3879], ["Lu", 0.5549, 0.7169, 0.0175], ["O", 0.251, 0.9767, 0.9918], ["B", 0.4793, 0.8387, 0.5108], ["O", 0.9067, 0.8891, 0.8191], ["B", 0.3151, 0.3197, 0.5327], ["Lu", 0.82, 0.7491, 0.1766], ["Lu", 0.9904, 0.2547, 0.847], ["Lu", 0.0914, 0.6801, 0.1222], ["O", 0.1411, 0.1443, 0.7863], ["Lu", 0.2778, 0.4274, 0.0138], ["O", 0.3998, 0.237, 0.6049], ["O", 0.1786, 0.6639, 0.6379], ["Lu", 0.4961, 0.059, 0.6173], ["Lu", 0.7216, 0.1672, 0.7736], ["Lu", 0.9594, 0.9547, 0.3222], ["Lu", 0.5992, 0.4648, 0.2599], ["O", 0.3037, 0.5712, 0.8405], ["O", 0.4747, 0.7626, 0.1948], ["O", 0.4171, 0.9485, 0.4694], ["O", 0.5941, 0.5388, 0.0835], ["O", 0.6933, 0.3625, 0.7502], ["O", 0.3548, 0.0517, 0.2552], ["O", 0.6306, 0.1096, 0.3177], ["O", 0.9747, 0.6664, 0.2822], ["O", 0.2511, 0.3926, 0.6331], ["O", 0.5815, 0.2704, 0.0072], ["O", 0.4626, 0.5361, 0.6899], ["Lu", 0.2374, 0.025, 0.4089], ["B", 0.1942, 0.0411, 0.715], ["O", 0.1888, 0.3096, 0.1597], ["O", 0.142, 0.9241, 0.7507], ["Lu", 0.3027, 0.2515, 0.7827], ["O", 0.9124, 0.8311, 0.5156], ["O", 0.9239, 0.567, 0.5008], ["O", 0.8706, 0.1055, 0.1672], ["O", 0.6574, 0.6269, 0.8582], ["Lu", 0.2788, 0.4309, 0.2947], ["Lu", 0.009, 0.2548, 0.2164], ["O", 0.1505, 0.0621, 0.5881], ["O", 0.9166, 0.0887, 0.466], ["O", 0.6929, 0.634, 0.6045], ["O", 0.8602, 0.4087, 0.9623], ["O", 0.9686, 0.4404, 0.1503], ["O", 0.7367, 0.3269, 0.2361], ["O", 0.432, 0.4025, 0.8566], ["O", 0.1907, 0.5582, 0.4033], ["O", 0.7701, 0.8788, 0.304], ["O", 0.5516, 0.0095, 0.0855], ["Lu", 0.2389, 0.1156, 0.1247], ["Lu", 0.825, 0.4943, 0.6435], ["O", 0.6471, 0.181, 0.5855], ["O", 0.5303, 0.7775, 0.3975], ["O", 0.5917, 0.8735, 0.5805], ["O", 0.152, 0.3706, 0.8792], ["Lu", 0.7591, 0.212, 0.4184], ["O", 0.7228, 0.7951, 0.0212], ["Lu", 0.0623, 0.6996, 0.4641], ["Lu", 0.5639, 0.3664, 0.5949], ["Lu", 0.8414, 0.7193, 0.8769], ["B", 0.4645, 0.2775, 0.0494], ["O", 0.0224, 0.1326, 0.0171], ["O", 0.1284, 0.8694, 0.3866], ["O", 0.9875, 0.3648, 0.677], ["O", 0.988, 0.8574, 0.1205], ["B", 0.9131, 0.4835, 0.0475], ["O", 0.3703, 0.214, 0.9886], ["O", 0.9004, 0.1399, 0.7104], ["Lu", 0.6793, 0.1547, 0.1358], ["Lu", 0.5199, 0.9576, 0.2725], ["O", 0.4345, 0.3513, 0.1473]]}, "structure_after_r2scan": {"lattice_angstrom": [[11.0, 0.059, 0.019], [0.059, 11.1, -0.027], [0.019, -0.027, 10.739]], "sites_fractional": [["Lu", 0.7588, 0.7428, 0.4629], ["Lu", 0.0567, 0.9229, 0.9514], ["O", 0.2451, 0.5584, 0.145], ["B", 0.8905, 0.1111, 0.0497], ["B", 0.402, 0.5078, 0.7887], ["O", 0.4434, 0.8112, 0.8694], ["Lu", 0.8739, 0.4882, 0.3191], ["B", 0.4854, 0.7136, 0.317], ["O", 0.5558, 0.0824, 0.7998], ["O", 0.7926, 0.1174, 0.9758], ["Lu", 0.4365, 0.0017, 0.9284], ["O", 0.1101, 0.0861, 0.2763], ["Lu", 0.1155, 0.505, 0.7359], ["Lu", 0.6675, 0.4556, 0.9449], ["O", 0.443, 0.6034, 0.3474], ["O", 0.833, 0.5632, 0.0258], ["O", 0.3266, 0.0448, 0.7279], ["Lu", 0.5538, 0.7226, 0.7163], ["O", 0.1482, 0.7521, 0.9556], ["O", 0.2314, 0.278, 0.4456], ["Lu", 0.2549, 0.7745, 0.7945], ["Lu", 0.3323, 0.5848, 0.5298], ["Lu", 0.9605, 0.9682, 0.6509], ["O", 0.7214, 0.6126, 0.299], ["O", 0.7051, 0.4144, 0.4832], ["O", 0.9422, 0.5763, 0.7808], ["O", 0.4047, 0.7605, 0.5835], ["O", 0.4089, 0.4048, 0.4548], ["Lu", 0.058, 0.2252, 0.5321], ["O", 0.9534, 0.3178, 0.386], ["Lu", 0.5464, 0.7195, 0.024], ["O", 0.2464, 0.9895, 0.9925], ["B", 0.4855, 0.8417, 0.5178], ["O", 0.9126, 0.872, 0.8169], ["B", 0.3216, 0.3264, 0.5276], ["Lu", 0.8253, 0.7388, 0.1639], ["Lu", 0.9972, 0.2546, 0.841], ["Lu", 0.1337, 0.7178, 0.1629], ["O", 0.1421, 0.1588, 0.7414], ["Lu", 0.2814, 0.4329, 0.0114], ["O", 0.4017, 0.2398, 0.5963], ["O", 0.174, 0.6679, 0.6369], ["Lu", 0.5016, 0.0653, 0.6129], ["Lu", 0.7131, 0.1848, 0.7963], ["Lu", 0.948, 0.9561, 0.3205], ["Lu", 0.5864, 0.4709, 0.2704], ["O", 0.3077, 0.5762, 0.8371], ["O", 0.4722, 0.7731, 0.208], ["O", 0.4241, 0.9459, 0.4661], ["O", 0.5643, 0.5408, 0.0918], ["O", 0.6922, 0.3796, 0.7544], ["O", 0.3634, 0.0487, 0.2591], ["O", 0.6408, 0.1093, 0.3282], ["O", 0.9814, 0.6478, 0.262], ["O", 0.2645, 0.4022, 0.6306], ["O", 0.5851, 0.277, 0.0005], ["O", 0.4679, 0.5414, 0.6836], ["Lu", 0.2406, 0.9856, 0.3942], ["B", 0.1966, 0.0406, 0.6985], ["O", 0.1878, 0.3091, 0.155], ["O", 0.1382, 0.9357, 0.7546], ["Lu", 0.3088, 0.2499, 0.7783], ["O", 0.9304, 0.8417, 0.4993], ["O", 0.9006, 0.5877, 0.4894], ["O", 0.8703, 0.1091, 0.1788], ["O", 0.6271, 0.6239, 0.8666], ["Lu", 0.2734, 0.4234, 0.2957], ["Lu", 0.0126, 0.2487, 0.213], ["O", 0.1532, 0.0381, 0.5657], ["O", 0.9146, 0.0933, 0.4699], ["O", 0.7355, 0.6775, 0.657], ["O", 0.8611, 0.3649, 0.9493], ["O", 0.9581, 0.4225, 0.1381], ["O", 0.7255, 0.3352, 0.2425], ["O", 0.4311, 0.4033, 0.8485], ["O", 0.187, 0.5523, 0.4067], ["O", 0.7733, 0.8664, 0.3024], ["O", 0.5502, 0.0191, 0.0887], ["Lu", 0.2511, 0.1219, 0.1306], ["Lu", 0.8313, 0.4896, 0.6437], ["O", 0.6511, 0.1898, 0.5936], ["O", 0.5501, 0.7776, 0.4103], ["O", 0.5858, 0.8808, 0.598], ["O", 0.1594, 0.3668, 0.8749], ["Lu", 0.7628, 0.2187, 0.4276], ["O", 0.7186, 0.7897, 0.0135], ["Lu", 0.0612, 0.6917, 0.4605], ["Lu", 0.5624, 0.3679, 0.6025], ["Lu", 0.8204, 0.7099, 0.8494], ["B", 0.4673, 0.2782, 0.0437], ["O", 0.0094, 0.1272, 0.0099], ["O", 0.147, 0.8295, 0.338], ["O", 0.9925, 0.3651, 0.6623], ["O", 0.9816, 0.8593, 0.127], ["B", 0.8911, 0.4523, 0.037], ["O", 0.3757, 0.213, 0.982], ["O", 0.8893, 0.1358, 0.7301], ["Lu", 0.6758, 0.1644, 0.1406], ["Lu", 0.5346, 0.9594, 0.278], ["O", 0.4333, 0.3441, 0.1479]]}, "run_times": ["r²SCAN and HSE06 on the channel's crystal in our DFT code (4 atoms): 11 s on 16 vCPUs (Intel Xeon).", "melt, quench and vibrations of the glass with PET-MAD, 6 runs (100 atoms): 1,889 to 2,321 s each on 4 vCPUs (AMD EPYC).", "r²SCAN relaxation of the glass in our DFT code, 6 runs (100 atoms): 210 to 1,220 s each on 16 vCPUs (AMD EPYC, Intel Xeon).", "levels of the glass in our DFT code, once with HSE06 and twice with dielectric-dependent PBE0, 6 runs (100 atoms): 489 to 1,561 s each on 16 vCPUs (Intel Xeon).", "melt and quench of the insulator on the channel with PET-MAD, 10 runs (287 atoms): 916 to 2,690 s each on 16 vCPUs (AMD EPYC, Intel Xeon).", "r²SCAN relaxation of the stack in our DFT code, 10 runs (377 atoms): 403 to 1,045 s each on 16 vCPUs (Intel Xeon)."]}